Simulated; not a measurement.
{"material": "amorphous Hf₀.₆Al₀.₄O₁.₈ on monolayer MoTe₂", "family": "amorphous insulators on monolayer channels", "design": {"channel": "MoTe2", "host": "Hf", "guest": "Al", "share": 0.4, "nitrogen": 0}, "what": "one periodic stack of amorphous Hf₀.₆Al₀.₄O₁.₈ and monolayer MoTe₂, with two interfaces", "formula": "Al20Hf30Mo12H8O94Te24", "method": "A stack is periodic, with one perfect trigonal prismatic sheet of 12 formula units between the two faces of a film of the insulator. The film was melted and quenched alone by the learned potential PET-MAD, with every mass set to 25 u, and four hydrogens on each face, which extra anions balance (two H₂O in an oxide). Restraints kept it within 21 Å, the anions apart, and each hydrogen on an anion near its face. That potential, with D3's dispersion, laid the sheet on the film and set the stack's height. Then r²SCAN+rVV10 relaxed its atoms for up to about eight steps at Γ, and r²SCAN at one other k-point lined up the sheet and the film's middle by the potentials at their atoms. The insulator's edges are medians over 6 cells of the glass alone, which PET-MAD quenched and r²SCAN relaxed. They are from PBE0 with 1/ε∞ of exact exchange, in one snapshot of PET-MAD's zero-point and 300 K vibrations. The sheet is cut from the 2H crystal, as r²SCAN+rVV10 relaxes that. Its edges are the free sheet's in HSE06, each moved as spin–orbit coupling moves r²SCAN's. The code is our DFT code, but for the crystal, the spin–orbit shifts and the glass's ε∞, which are VASP's.", "check_against_measurements": {"summary": "This method failed its check, against 20 barriers for holes by photoemission on MoS₂ and WS₂ of one or more layers. A change of insulator was 1.31 eV off (root mean square), where 0.5 was allowed and predicting no change gives 1.28. The values were 1.0 eV off, and the worst, one each of TiO₂ and ZnO, 2.5 eV. Three changes of channel on silica were 0.95 eV off, against 0.57. Six conduction edges by internal photoemission were from 0.4 eV too low to 1.4 eV too high. These figures are from before hydrogen was tethered to the anions in the melt. The channel's gap, which the barrier for electrons subtracts, is unchecked, as are the density, the permittivity and the bonds.", "properties": {}}, "caveats": ["The barriers rest on the dipoles of the film's faces, which the potential and the assumed amount of hydrogen set, and the standard errors leave that out. The potential feels no long-range field, and nothing keeps a film unpolarised. So a stack's barriers are for the film's middle, between faces whose own can differ by 2 eV. An insulator that is grown on a sheet may meet it quite differently, and its screening of the sheet's gap isn't included.", "A stack has a gap if r²SCAN gives it over 0.3 eV at its one k-point. The others are averaged in, and the mean is unsound if they are the majority.", "By our own rule, a cell is partly crystallised if its cations' strongest Bragg peak is over half a perfect crystal's. Glassy ones have 0.15 to 0.4 of it, and some lie between.", "The hybrid's gaps of these glasses can miss those of real films by about 2 eV either way. Silica's is 9.9 eV against a measured 8.9 (Afanas'ev and Stesmans, 2000).", "The quick quench leaves defects in some films, such as molecules of water, or silicon with under four anions."], "this_stack": {"electron_barrier_ev": 1.546, "hole_barrier_ev": 3.666, "r2scan_gap_at_one_k_point_ev": 1.524}, "mean_of_all_stacks": {"electron_barrier_ev": 1.986, "hole_barrier_ev": 3.224, "percent_with_a_gap": 100.0}, "partly_crystallised": false, "strongest_bragg_peak_of_the_cations": 0.222, "closest_pair_across_without_hydrogen": {"atoms": "Te–O", "angstrom": 3.22}, "hydrogens_on_no_anion": 0, "oxygens_with_two_or_more_hydrogens": 0, "quench_ps": 13.8, "structure_from_learned_potential": {"lattice_angstrom": [[12.271, 0.0, 0.0], [-6.135, 10.627, 0.0], [0.0, 0.0, 24.828]], "sites_fractional": [["Mo", 0.1695, 0.6722, 0.0656], ["Te", 0.8351, 0.3377, 0.9936], ["Te", 0.8375, 0.3411, 0.1381], ["Mo", 0.335, 0.0045, 0.0647], ["Te", 0.0034, 0.6721, 0.9928], ["Te", 0.0026, 0.6723, 0.1374], ["Mo", 0.169, 0.171, 0.0654], ["Te", 0.8356, 0.8388, 0.9923], ["Te", 0.8347, 0.8362, 0.1374], ["Mo", 0.3362, 0.5046, 0.0648], ["Te", 0.0005, 0.1704, 0.9945], ["Te", 0.0026, 0.1712, 0.1382], ["Mo", 0.5006, 0.8366, 0.0649], ["Te", 0.1689, 0.5051, 0.9937], ["Te", 0.1703, 0.5053, 0.1376], ["Mo", 0.5022, 0.3379, 0.0644], ["Te", 0.1685, 0.0047, 0.9919], ["Te", 0.1689, 0.0045, 0.1372], ["Mo", 0.6685, 0.6717, 0.0643], ["Te", 0.3346, 0.3368, 0.992], ["Te", 0.3362, 0.3381, 0.1368], ["Mo", 0.8357, 0.0038, 0.0664], ["Te", 0.5012, 0.6713, 0.9912], ["Te", 0.5022, 0.6711, 0.1368], ["Mo", 0.6691, 0.1728, 0.0667], ["Te", 0.3351, 0.8377, 0.992], ["Te", 0.336, 0.839, 0.1375], ["Mo", 0.8363, 0.5059, 0.0651], ["Te", 0.5032, 0.1705, 0.9928], ["Te", 0.5002, 0.1714, 0.1374], ["Mo", 0.0025, 0.8387, 0.0649], ["Te", 0.6697, 0.5048, 0.9921], ["Te", 0.6682, 0.505, 0.1365], ["Mo", 0.0022, 0.3383, 0.0663], ["Te", 0.6695, 0.0064, 0.9954], ["Te", 0.6674, 0.0024, 0.1376], ["O", 0.0934, 0.0634, 0.7768], ["O", 0.7217, 0.5598, 0.7682], ["O", 0.293, 0.8207, 0.6123], ["Hf", 0.8584, 0.7573, 0.5965], ["O", 0.5039, 0.7864, 0.5617], ["O", 0.7012, 0.0819, 0.3512], ["O", 0.1837, 0.8634, 0.3887], ["O", 0.2964, 0.6762, 0.3745], ["O", 0.9669, 0.2781, 0.7686], ["O", 0.7814, 0.6849, 0.6728], ["Hf", 0.7637, 0.1541, 0.6147], ["O", 0.6731, 0.0266, 0.5504], ["Al", 0.6242, 0.3457, 0.364], ["Hf", 0.6829, 0.8764, 0.82], ["O", 0.6538, 0.1393, 0.2404], ["Hf", 0.5036, 0.3901, 0.4604], ["Al", 0.3753, 0.529, 0.6216], ["O", 0.8153, 0.1962, 0.6932], ["Hf", 0.457, 0.6991, 0.7425], ["O", 0.4049, 0.289, 0.7511], ["O", 0.1395, 0.2244, 0.4905], ["O", 0.3074, 0.3883, 0.6596], ["O", 0.1275, 0.6532, 0.4747], ["Hf", 0.865, 0.7134, 0.8186], ["O", 0.4461, 0.2309, 0.6192], ["O", 0.459, 0.923, 0.4188], ["O", 0.0178, 0.763, 0.7722], ["O", 0.0036, 0.3249, 0.8802], ["O", 0.2927, 0.1238, 0.8419], ["O", 0.5039, 0.0857, 0.5232], ["Al", 0.3326, 0.6, 0.8428], ["Hf", 0.6744, 0.2564, 0.5003], ["Hf", 0.043, 0.8971, 0.3813], ["O", 0.759, 0.8607, 0.6234], ["O", 0.8988, 0.3065, 0.4129], ["O", 0.5467, 0.1643, 0.3501], ["Hf", 0.1084, 0.4068, 0.8156], ["O", 0.8116, 0.9375, 0.3932], ["O", 0.2363, 0.9995, 0.7284], ["O", 0.1158, 0.1839, 0.8688], ["Al", 0.5733, 0.0653, 0.3925], ["O", 0.8816, 0.9313, 0.7242], ["O", 0.7563, 0.541, 0.5905], ["O", 0.03, 0.5055, 0.7717], ["Al", 0.8609, 0.6148, 0.3751], ["O", 0.8537, 0.4189, 0.5083], ["Hf", 0.1716, 0.751, 0.5515], ["Hf", 0.7032, 0.7621, 0.4174], ["Hf", 0.5395, 0.6482, 0.5248], ["Hf", 0.8379, 0.1074, 0.4103], ["Al", 0.5735, 0.0175, 0.7196], ["Al", 0.0089, 0.2024, 0.5334], ["O", 0.7168, 0.2784, 0.5844], ["O", 0.6346, 0.9507, 0.8786], ["O", 0.8869, 0.0935, 0.4861], ["Al", 0.0083, 0.0375, 0.837], ["O", 0.603, 0.5816, 0.4615], ["O", 0.6414, 0.7769, 0.7392], ["O", 0.9306, 0.6243, 0.8605], ["O", 0.3967, 0.6554, 0.6623], ["O", 0.5324, 0.5737, 0.6039], ["Hf", 0.3849, 0.1592, 0.6988], ["O", 0.0273, 0.9893, 0.3192], ["O", 0.9498, 0.9404, 0.5519], ["Hf", 0.0706, 0.9985, 0.6971], ["O", 0.2703, 0.5239, 0.5719], ["O", 0.4204, 0.4361, 0.5293], ["O", 0.3447, 0.1945, 0.4828], ["Hf", 0.882, 0.0999, 0.7412], ["Al", 0.194, 0.1407, 0.4531], ["O", 0.8676, 0.0321, 0.8209], ["Hf", 0.7831, 0.94, 0.5453], ["Al", 0.1056, 0.4329, 0.597], ["O", 0.0047, 0.8621, 0.6438], ["Hf", 0.8729, 0.4645, 0.5901], ["O", 0.8915, 0.117, 0.5853], ["O", 0.0851, 0.9762, 0.4587], ["O", 0.03, 0.1485, 0.6856], ["O", 0.6892, 0.0099, 0.7598], ["Hf", 0.249, 0.4199, 0.4989], ["Al", 0.165, 0.2416, 0.6459], ["O", 0.1262, 0.2877, 0.5865], ["O", 0.2081, 0.1507, 0.3839], ["Al", 0.3195, 0.3048, 0.3691], ["Al", 0.7559, 0.8102, 0.6901], ["Hf", 0.5268, 0.927, 0.4993], ["Al", 0.2747, 0.4471, 0.7213], ["Hf", 0.9581, 0.3867, 0.7055], ["Hf", 0.5653, 0.4252, 0.6029], ["O", 0.3445, 0.3946, 0.4317], ["O", 0.87, 0.7498, 0.4096], ["O", 0.7094, 0.5114, 0.3603], ["O", 0.1846, 0.5864, 0.858], ["Al", 0.0643, 0.9158, 0.5247], ["Al", 0.1104, 0.362, 0.3593], ["Hf", 0.0838, 0.6612, 0.8201], ["O", 0.7318, 0.7467, 0.5353], ["O", 0.1982, 0.3252, 0.7683], ["O", 0.7445, 0.7657, 0.8449], ["O", 0.2682, 0.4046, 0.3394], ["O", 0.9398, 0.5323, 0.3955], ["O", 0.8627, 0.4835, 0.6785], ["O", 0.6689, 0.1102, 0.4523], ["Hf", 0.373, 0.5745, 0.3912], ["O", 0.2865, 0.4416, 0.8577], ["Al", 0.9045, 0.3989, 0.3542], ["Hf", 0.4477, 0.8299, 0.6322], ["O", 0.3872, 0.6078, 0.4721], ["Hf", 0.3815, 0.1298, 0.549], ["O", 0.2773, 0.566, 0.769], ["O", 0.5629, 0.3323, 0.5309], ["O", 0.0672, 0.5714, 0.5831], ["O", 0.9377, 0.3499, 0.619], ["O", 0.133, 0.4392, 0.6767], ["O", 0.2181, 0.1326, 0.6521], ["O", 0.2256, 0.8316, 0.8326], ["Al", 0.6717, 0.1783, 0.3066], ["O", 0.5517, 0.6851, 0.3727], ["O", 0.2194, 0.9651, 0.547], ["O", 0.6009, 0.0074, 0.6487], ["O", 0.6316, 0.3255, 0.4368], ["O", 0.4814, 0.7255, 0.8252], ["O", 0.6361, 0.8408, 0.4757], ["O", 0.9719, 0.7304, 0.3281], ["Hf", 0.0087, 0.4667, 0.4604], ["Al", 0.7632, 0.5444, 0.7006], ["O", 0.4515, 0.854, 0.7171], ["O", 0.5112, 0.1166, 0.7207], ["O", 0.3333, 0.831, 0.5037], ["Hf", 0.1819, 0.9574, 0.8084], ["O", 0.0099, 0.8988, 0.8527], ["O", 0.0543, 0.3754, 0.5205], ["O", 0.0087, 0.1919, 0.3671], ["O", 0.4743, 0.3386, 0.3745], ["O", 0.7577, 0.3382, 0.324], ["O", 0.1575, 0.443, 0.4255], ["O", 0.6011, 0.4317, 0.6844], ["O", 0.031, 0.4133, 0.3197], ["Hf", 0.2992, 0.2848, 0.822], ["Hf", 0.2695, 0.7848, 0.4232], ["O", 0.0031, 0.7545, 0.545], ["Al", 0.5414, 0.455, 0.7536], ["O", 0.4504, 0.5272, 0.7361], ["O", 0.4954, 0.4235, 0.8273], ["H", 0.9599, 0.9443, 0.294], ["H", 0.0323, 0.1335, 0.3507], ["H", 0.705, 0.2073, 0.2163], ["H", 0.0347, 0.7172, 0.3111], ["H", 0.6845, 0.0408, 0.8813], ["H", 0.0209, 0.3799, 0.9106], ["H", 0.5262, 0.4936, 0.8517], ["H", 0.0787, 0.2301, 0.8855]]}, "structure_after_r2scan": {"lattice_angstrom": [[12.271, 0.0, 0.0], [-6.135, 10.627, 0.0], [0.0, 0.0, 24.828]], "sites_fractional": [["Mo", 0.268, 0.7655, 0.0657], ["Te", 0.9352, 0.4335, 0.9943], ["Te", 0.9348, 0.4331, 0.1383], ["Mo", 0.4354, 0.0987, 0.0646], ["Te", 0.1026, 0.7663, 0.9921], ["Te", 0.1022, 0.7673, 0.1379], ["Mo", 0.2712, 0.2667, 0.0655], ["Te", 0.9355, 0.9336, 0.9918], ["Te", 0.9357, 0.9321, 0.1377], ["Mo", 0.4351, 0.5974, 0.0655], ["Te", 0.1045, 0.2674, 0.9947], ["Te", 0.1034, 0.266, 0.1383], ["Mo", 0.6007, 0.932, 0.0653], ["Te", 0.2692, 0.5989, 0.9934], ["Te", 0.2698, 0.5994, 0.1384], ["Mo", 0.6019, 0.4343, 0.0637], ["Te", 0.2689, 0.0995, 0.9922], ["Te", 0.2692, 0.098, 0.1373], ["Mo", 0.7692, 0.7671, 0.0646], ["Te", 0.4344, 0.432, 0.9915], ["Te", 0.4368, 0.4331, 0.138], ["Mo", 0.9372, 0.0991, 0.0654], ["Te", 0.6005, 0.7655, 0.993], ["Te", 0.6022, 0.7655, 0.1375], ["Mo", 0.7685, 0.2665, 0.0659], ["Te", 0.4342, 0.9308, 0.9924], ["Te", 0.4352, 0.9333, 0.1379], ["Mo", 0.9365, 0.6011, 0.0652], ["Te", 0.6025, 0.2658, 0.9921], ["Te", 0.6006, 0.2687, 0.1359], ["Mo", 0.1017, 0.9326, 0.0646], ["Te", 0.7704, 0.6016, 0.9918], ["Te", 0.7684, 0.6003, 0.1368], ["Mo", 0.1025, 0.4334, 0.0665], ["Te", 0.7691, 0.0995, 0.9938], ["Te", 0.7703, 0.0981, 0.1372], ["O", 0.0646, 0.0326, 0.7745], ["O", 0.698, 0.5363, 0.7678], ["O", 0.2699, 0.7987, 0.6123], ["Hf", 0.8322, 0.7341, 0.595], ["O", 0.4804, 0.7669, 0.5627], ["O", 0.6779, 0.0587, 0.3517], ["O", 0.1571, 0.8404, 0.3899], ["O", 0.274, 0.6541, 0.3763], ["O", 0.95, 0.255, 0.7654], ["O", 0.7584, 0.663, 0.6717], ["Hf", 0.739, 0.1317, 0.6151], ["O", 0.6498, 0.0085, 0.5501], ["Al", 0.603, 0.3248, 0.3644], ["Hf", 0.6594, 0.8563, 0.8232], ["O", 0.6228, 0.1133, 0.2415], ["Hf", 0.4806, 0.3674, 0.4608], ["Al", 0.3527, 0.5082, 0.6221], ["O", 0.7898, 0.1729, 0.6935], ["Hf", 0.4346, 0.6778, 0.7442], ["O", 0.3839, 0.2676, 0.7497], ["O", 0.1157, 0.2007, 0.4911], ["O", 0.286, 0.3673, 0.6594], ["O", 0.1044, 0.6302, 0.4751], ["Hf", 0.8443, 0.6911, 0.8201], ["O", 0.4241, 0.2103, 0.6192], ["O", 0.4341, 0.9028, 0.4193], ["O", 0.9891, 0.7331, 0.7706], ["O", 0.9726, 0.2926, 0.8781], ["O", 0.2699, 0.0981, 0.8374], ["O", 0.4783, 0.0637, 0.5235], ["Al", 0.3066, 0.5756, 0.8433], ["Hf", 0.6509, 0.2345, 0.5012], ["Hf", 0.0171, 0.8751, 0.3817], ["O", 0.7323, 0.8339, 0.6214], ["O", 0.8772, 0.2857, 0.4123], ["O", 0.5249, 0.1438, 0.3506], ["Hf", 0.0842, 0.378, 0.8169], ["O", 0.7918, 0.9158, 0.3966], ["O", 0.2109, 0.9757, 0.7252], ["O", 0.0938, 0.1622, 0.8645], ["Al", 0.55, 0.0438, 0.3928], ["O", 0.8571, 0.9107, 0.7199], ["O", 0.7318, 0.5191, 0.5889], ["O", 0.0055, 0.4788, 0.7716], ["Al", 0.8387, 0.5945, 0.3756], ["O", 0.8306, 0.3956, 0.5083], ["Hf", 0.1477, 0.7292, 0.5514], ["Hf", 0.6818, 0.7396, 0.421], ["Hf", 0.5138, 0.6283, 0.5255], ["Hf", 0.8153, 0.0865, 0.4101], ["Al", 0.5501, 0.9945, 0.7203], ["Al", 0.9852, 0.1814, 0.5339], ["O", 0.6935, 0.2574, 0.585], ["O", 0.6184, 0.9259, 0.8853], ["O", 0.8631, 0.0761, 0.4864], ["Al", 0.9851, 0.012, 0.836], ["O", 0.5774, 0.5571, 0.4634], ["O", 0.6179, 0.7546, 0.739], ["O", 0.9102, 0.6016, 0.8613], ["O", 0.3733, 0.6328, 0.6635], ["O", 0.5104, 0.5558, 0.6037], ["Hf", 0.3606, 0.1365, 0.6978], ["O", 0.0031, 0.97, 0.3201], ["O", 0.9251, 0.9198, 0.5504], ["Hf", 0.046, 0.9764, 0.6943], ["O", 0.2484, 0.5035, 0.5723], ["O", 0.3961, 0.411, 0.5312], ["O", 0.3218, 0.1724, 0.4824], ["Hf", 0.8572, 0.0756, 0.7409], ["Al", 0.1706, 0.1183, 0.453], ["O", 0.8447, 0.0067, 0.8195], ["Hf", 0.7592, 0.9201, 0.5444], ["Al", 0.0827, 0.4126, 0.5975], ["O", 0.9804, 0.8395, 0.6407], ["Hf", 0.8494, 0.4426, 0.5903], ["O", 0.8679, 0.0951, 0.5861], ["O", 0.0615, 0.9546, 0.4587], ["O", 0.0077, 0.1274, 0.6846], ["O", 0.6638, 0.9865, 0.7614], ["Hf", 0.2256, 0.3957, 0.5003], ["Al", 0.1424, 0.2216, 0.6457], ["O", 0.1042, 0.2678, 0.5861], ["O", 0.187, 0.1313, 0.3841], ["Al", 0.2984, 0.2849, 0.3695], ["Al", 0.7296, 0.7862, 0.6891], ["Hf", 0.5016, 0.9064, 0.4996], ["Al", 0.2538, 0.426, 0.7217], ["Hf", 0.9362, 0.3638, 0.7056], ["Hf", 0.5408, 0.4043, 0.6022], ["O", 0.3215, 0.3723, 0.4328], ["O", 0.8481, 0.7269, 0.4119], ["O", 0.6874, 0.4905, 0.3613], ["O", 0.1568, 0.5576, 0.8581], ["Al", 0.0404, 0.8942, 0.5248], ["Al", 0.0891, 0.3407, 0.3601], ["Hf", 0.0598, 0.6347, 0.8193], ["O", 0.7095, 0.7283, 0.5307], ["O", 0.1789, 0.3012, 0.7673], ["O", 0.7226, 0.7449, 0.8441], ["O", 0.2478, 0.3852, 0.3403], ["O", 0.9184, 0.5123, 0.3951], ["O", 0.8385, 0.4614, 0.6777], ["O", 0.6452, 0.0888, 0.4525], ["Hf", 0.3506, 0.5527, 0.3922], ["O", 0.2628, 0.4173, 0.8572], ["Al", 0.8832, 0.3793, 0.3535], ["Hf", 0.4227, 0.8061, 0.6338], ["O", 0.3629, 0.5837, 0.4734], ["Hf", 0.3572, 0.1091, 0.5492], ["O", 0.2539, 0.5429, 0.7691], ["O", 0.5389, 0.3086, 0.531], ["O", 0.0443, 0.5496, 0.5836], ["O", 0.9146, 0.3277, 0.6187], ["O", 0.1113, 0.4181, 0.6761], ["O", 0.1951, 0.1118, 0.6497], ["O", 0.2033, 0.8055, 0.8279], ["Al", 0.6485, 0.1558, 0.307], ["O", 0.5305, 0.6632, 0.3761], ["O", 0.1956, 0.9439, 0.547], ["O", 0.5788, 0.9826, 0.6494], ["O", 0.6097, 0.3042, 0.4374], ["O", 0.456, 0.7037, 0.8265], ["O", 0.6089, 0.8204, 0.4759], ["O", 0.9445, 0.7111, 0.328], ["Hf", 0.9854, 0.4445, 0.4603], ["Al", 0.7407, 0.5235, 0.7004], ["O", 0.4271, 0.8316, 0.718], ["O", 0.4867, 0.0932, 0.7188], ["O", 0.3086, 0.8081, 0.5037], ["Hf", 0.1588, 0.9315, 0.8054], ["O", 0.9896, 0.8745, 0.8514], ["O", 0.0308, 0.3542, 0.5207], ["O", 0.9865, 0.1703, 0.3675], ["O", 0.4528, 0.3184, 0.3752], ["O", 0.7353, 0.3163, 0.3247], ["O", 0.1351, 0.4199, 0.4264], ["O", 0.5786, 0.4126, 0.6832], ["O", 0.0113, 0.3937, 0.3209], ["Hf", 0.2794, 0.262, 0.821], ["Hf", 0.2452, 0.7635, 0.4234], ["O", 0.9789, 0.7323, 0.5435], ["Al", 0.5195, 0.4336, 0.7535], ["O", 0.4283, 0.5059, 0.7363], ["O", 0.4737, 0.4011, 0.8269], ["H", 0.9404, 0.9287, 0.2926], ["H", 0.007, 0.1102, 0.3501], ["H", 0.6523, 0.1826, 0.2167], ["H", 0.0026, 0.7, 0.3059], ["H", 0.6633, 0.0141, 0.8934], ["H", 0.9658, 0.3371, 0.9088], ["H", 0.5035, 0.4678, 0.8531], ["H", 0.0615, 0.2066, 0.8861]]}, "definitions": "The barrier for holes is the channel's valence edge less the insulator's, and that for electrons is the insulator's conduction edge less the channel's. By our own rule, the glass's valence edge passes over one filled level for every 20 anions, which in oxides usually puts it 0.2 to 0.7 eV under the highest, and with nitrogen can put it further. Its conduction edge passes over up to as many empty levels that are spread over fewer than ten atoms.", "run_times": ["r²SCAN and HSE06 on the channel in our DFT code, 2 runs (3 to 12 atoms): 17 to 235 s each on 16 vCPUs (AMD EPYC, Intel Xeon).", "melt, quench and vibrations of the glass with PET-MAD, 6 runs (112 atoms): 1,629 to 2,533 s each on 4 vCPUs (AMD EPYC).", "r²SCAN relaxation of the glass in our DFT code, 6 runs (112 atoms): 223 to 724 s each on 16 vCPUs (AMD EPYC, Intel Xeon).", "levels of the glass in our DFT code, once with HSE06 and twice with dielectric-dependent PBE0, 6 runs (112 atoms): 414 to 774 s each on 16 vCPUs (AMD EPYC, Intel Xeon).", "melt and quench of the film with PET-MAD, 16 runs (152 atoms): 2,379 to 5,106 s each on 4 vCPUs (AMD EPYC).", "relaxation of the sheet on the film with PET-MAD and D3, 16 runs (188 atoms): 574 to 881 s each on 4 vCPUs (AMD EPYC).", "r²SCAN+rVV10 relaxation of the stack in our DFT code, 16 runs (188 atoms): 121 to 443 s each on 16 vCPUs (AMD EPYC, Intel Xeon)."]}